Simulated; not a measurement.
{"formula": "FeCuZn6", "space_group": "P4/mmm", "property": "electric field gradients and quadrupole couplings", "method": {"name": "r²SCAN", "program": "dft", "known_error": "In our tests on 74 crystals, none a known magnet or with a U, 83 quadrupole couplings lay typically 10% from the measured ones, but small ones can be far off, and in four salts with nearly degenerate d orbitals Fe's Mössbauer splittings were mostly 1.6 to 3 times too large."}, "notes": ["The gradients are those of the magnetic state, whose order, uneven filling of the orbitals or slight distortion can give a site a gradient or an asymmetry that the structure's symmetry forbids.", "The remaining notes are on the crystal's structure and ground state.", "r²SCAN puts the magnetic metals Cr, Fe and Co too low in energy beside many of their compounds, so one that has been made can seem unstable, most of all where that element is among its competing phases.", "r²SCAN can give a metal moments that are too large, or that the real one lacks, and can choose the wrong order."], "caution": "Some of these results are doubtful; see the notes after them.", "values": {"sites": null}, "structure": {"cell": {"a": 3.752, "c": 7.461}, "sites": [["Fe", "1a", 0, 0, 0], ["Cu", "1b", 0, 0, 0.5], ["Zn", "1c", 0.5, 0.5, 0], ["Zn", "1d", 0.5, 0.5, 0.5], ["Zn", "4i", 0, 0.5, 0.2506]], "relaxed_in": "r²SCAN", "starting_structure": "a calculated one from the Alexandria database"}, "ground_state": {"method": "r²SCAN", "program": "dft", "energy_above_hull_meV_per_atom": 32, "magnetic_order": "antiferromagnetic"}, "notes_on_the_results": {"notes": ["The gradients are for atoms at rest. Vzz is the tensor's principal value of largest size, in 10²¹ V/m², and η its asymmetry. C_Q is the size of eQVzz/h, for ⁶³Cu, which has spin 3/2 and Q = −220 mb (Stone, IAEA, INDC(NDS)-0833, 2021). A site's number counts its element's sites in the structure's order. None is given as a value, since a gradient at Cu didn't settle.", "The gradient at Cu didn't settle, since its Vzz of about +0.16 changes by 0.10 on a coarser mesh of k-points.", "Vzz at other sites: Fe −0.24, Zn1 +3.67, Zn2 −0.20, Zn3 +1.84. Vzz at Fe and Zn2 is unsure, since it changes much with the k-points.", "At another element's site that isn't called unsure, a coarser mesh of k-points may change the gradient by up to a quarter, or by 0.04 × 10²¹ V/m² where it is small."]}, "run_times": {"this_property": ["r²SCAN single point with electric field gradients, 2 runs (16 atoms, spin-polarised): 21 s (484 k-points) and 34 s (864 k-points) on 16 vCPUs (AMD EPYC)."]}}